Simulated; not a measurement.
{"property": "binding energies and charge levels of a defect pair", "host": "silicon", "formula": "Si", "space_group": "Fd-3m", "defect": "Sn on a site of Si next to an interstitial H", "symbol": "Sn_Si–H_i", "method": "The defects' values and the gaps are calculated by DFT, and not measured. The main ones are the hybrid HSE06's, with r²SCAN's beside them where those were obtained. The program is the DFT code, a plane-wave PAW code, at 420 eV, with one mean-value k-point in each supercell. In every functional the cell is held at r²SCAN's lattice, and the host's sites and the distances between them are r²SCAN's. At each charge r²SCAN relaxed many starts in the small cell (sites, bonds made or broken, spins and random moves), and the best of those in the main cell. HSE06 then relaxed the best few at the charges that might be stable, with further starts where a carrier might settle on one atom. In the main cell the lowest states' energies add r²SCAN's change from that k-point to a 2×2×2 mesh. Charged cells have Kumagai and Oba's correction (Phys. Rev. B 89, 195205), by our own code, with the static permittivity. Band edges are the perfect crystal's in the same functional, a hybrid's from a coarse mesh plus r²SCAN's change to a fine one, and they aren't shifted to the measured gap. As a check of the size, r²SCAN's lowest structures were relaxed again in the large cell. There is no spin–orbit coupling, dispersion term or vibrational energy. Each run's spin is collinear and fixed. Open shells with no net spin were tried only on dangling bonds in a covalent crystal, or where some moments had turned over by themselves. Holes on separate anions were mostly tried only with parallel spins, so their net spin is undecided.", "known_error": "Against 60 measured levels of pairs, most of them in Si and none a deep one in an oxide, this method's HSE06 missed by 0.09 eV on average and by at most 0.42, so close levels or spins may be in the wrong order, and 14 of the 60 came out metastable or at or beyond a band's edge. Against 18 measured binding energies HSE06 missed by 0.21 eV on average and by at most 0.74, nearly always binding too strongly. Other functionals' values weren't checked against measurements. Levels in wide-gap oxides and nitrides are probably less sure, since they move with the share of exact exchange. The large cell moved about 95% of r²SCAN's levels and bindings by 0.09 eV or less, though it tends to move a layered host's further. Searching 61 defects again, with three times the random moves, found a lower state in HSE06 for 5 of them, by 0.2 to 0.5 eV, and at 7 of 183 stable charges.", "definitions": "The two parts are nearest neighbours of their kinds of site, and an interstitial lies beside its partner or on an atom beside it. A binding energy is the separate parts' energy less the pair's, so it's positive where they attract. At a fixed charge the parts share it in the cheapest way that their counted states allow, which may leave a hole (h⁺) or an electron (e⁻) to the crystal. At a given Fermi level each has its own stable charge, and electrons come and go at that level. A neutral defect is the lowest of its neutral state and its charged ones with their carriers given to the crystal, at the band's edge or self-trapped. Each charge has the lowest sites, shape and spin that were found for it, so a level may join states on unlike sites. Levels are thermodynamic. Stable charges, structures and unlabelled values are HSE06's. A level at or just beyond an edge is of a localised state, and may lie inside the real gap, above all where HSE06's is too narrow. Another functional's values are for the same charges, from its own valence band, and may lie outside its own gap. They're left out where no such state was obtained in it, or its lowest isn't counted. A state isn't counted if a carrier has over 30% of its weight spread on the far half of the atoms, so shallow, hydrogen-like levels are missing, and such a donor or acceptor shows as charged across the gap. Nor is one in which the host breaks down at an extreme charge, by joining its anions with more holes than the parts bring or by further atoms leaving their sites, though most that have a milder charge's shape do count, as do most pairs with v_O at +2. Such states weren't searched in full. A state's energy is its cell's less the perfect cell's, with its electrons exchanged at the valence band's top and no reservoir for its atoms. Its nearest atoms are in Å from its middle. An atom's moment is the spin in its share of the cell, which can be a neighbour's dangling bond's. A small v is a vacancy.", "notes_with_values_in_HSE06_unless_they_name_another_method": [], "band_gap_eV": {"HSE06": 1.14, "r2SCAN": 0.77}, "binding_energies": {"at_fixed_charge": [{"reaction": "Sn_Si(0) + H_i(+1) → Sn_Si–H_i(+1)", "binding_eV": {"HSE06": 0.01, "r2SCAN": 0.0, "r2SCAN_in_the_large_cell": 0.01}}, {"reaction": "Sn_Si(0) + H_i(-1) → Sn_Si–H_i(-1)", "binding_eV": {"HSE06": 0.22, "r2SCAN": 0.23, "r2SCAN_in_the_large_cell": 0.23}}], "by_fermi_level_in_HSE06": [{"fermi_level": "the valence band's top", "reaction": "Sn_Si(0) + H_i(+1) → Sn_Si–H_i(+1)", "binding_eV": {"HSE06": 0.01}}, {"fermi_level": "mid-gap", "reaction": "Sn_Si(0) + H_i(+1) → Sn_Si–H_i(+1)", "binding_eV": {"HSE06": 0.01}}, {"fermi_level": "the conduction band's bottom", "reaction": "Sn_Si(0) + H_i(-1) → Sn_Si–H_i(-1)", "binding_eV": {"HSE06": 0.22}}], "between_neutral_defects_in_HSE06": {"binding_eV": {"HSE06": 0.16}, "with_their_carriers_in_the_crystal": []}}, "stable_charges_in_HSE06": [1, -1], "charge_transition_levels": [{"transition": "(+1/-1)", "above_valence_band_eV": {"HSE06": 0.69, "r2SCAN": 0.45, "r2SCAN_in_the_large_cell": 0.45}, "below_conduction_band_in_HSE06_eV": 0.46}], "levels_of_metastable_charges_between": [{"transition": "(+1/0)", "above_valence_band_eV": {"HSE06": 0.8, "r2SCAN": 0.52}, "below_conduction_band_in_HSE06_eV": 0.35}, {"transition": "(0/-1)", "above_valence_band_eV": {"HSE06": 0.58, "r2SCAN": 0.37}, "below_conduction_band_in_HSE06_eV": 0.57}], "parts_alone": {"Sn_Si": {"stable_charges_in_HSE06": [0], "charge_transition_levels": []}, "H_i": {"stable_charges_in_HSE06": [1, -1], "charge_transition_levels": [{"transition": "(+1/-1)", "above_valence_band_eV": {"HSE06": 0.8, "r2SCAN": 0.56, "r2SCAN_in_the_large_cell": 0.56}, "below_conduction_band_in_HSE06_eV": 0.35}], "levels_of_metastable_charges_between": [{"transition": "(+1/0)", "above_valence_band_eV": {"HSE06": 0.95, "r2SCAN": 0.62, "r2SCAN_in_the_large_cell": 0.59}, "below_conduction_band_in_HSE06_eV": 0.2}, {"transition": "(0/-1)", "above_valence_band_eV": {"HSE06": 0.64, "r2SCAN": 0.5, "r2SCAN_in_the_large_cell": 0.52}, "below_conduction_band_in_HSE06_eV": 0.5}]}}, "states": [{"method": "HSE06, with r²SCAN's change to the finer mesh in its energy", "charge": 1, "stable_for_fermi_levels_eV": [0.0, 0.69], "net_spin_μB": 0, "structure": "One Sn lies 0.48 Å from a 4-fold site of Si, with 1 H at 1.85 Å and 3 Si at 2.50 to 2.52 Å. One H lies between the sites, with 1 Si at 1.53 Å and 1 Sn at 1.85 Å. Those two atoms are 1.85 Å apart.", "energy_eV": {"HSE06": -5406.511}, "of_which_Kumagai_Oba_correction_eV": 0.154, "nearest_atoms": ["Sn -0.61 0.33 0.61", "H 0.61 -0.33 -0.61", "Si 1.29 -1.51 -1.29", "Si -1.84 -1.48 1.84", "Si 1.18 1.60 1.85", "Si -1.84 1.59 -1.18", "Si 2.51 0.08 -2.51", "Si -0.35 -2.70 -2.46", "Si 2.46 -2.70 0.35"], "next_state_found": {"method": "HSE06, with r²SCAN's change to the finer mesh in its energy", "higher_by_eV": {"HSE06": 0.06}, "net_spin_μB": 0, "structure": "One Sn lies on a 4-fold site of Si, with 4 Si at 2.52 to 2.54 Å. One H lies between the sites, with 2 Si at 1.58 to 1.59 Å. Those two atoms are 3.41 Å apart. Of the host's other atoms, these have drawn apart: Si–Si from 2.36 to 3.09 Å."}}, {"method": "HSE06, with r²SCAN's change to the finer mesh in its energy", "charge": 0, "stable_for_fermi_levels_eV": null, "net_spin_μB": 1, "structure": "One H lies between the sites, with 1 Si at 1.56 Å. One Sn lies on a 4-fold site of Si, with 4 Si at 2.55 to 2.82 Å. Those two atoms are 4.39 Å apart. Its largest moments, in μB, are 0.29 on Sn and 0.10 on H.", "energy_eV": {"HSE06": -5405.713}, "of_which_Kumagai_Oba_correction_eV": 0}, {"method": "HSE06, with r²SCAN's change to the finer mesh in its energy", "charge": -1, "stable_for_fermi_levels_eV": [0.69, 1.14], "net_spin_μB": 0, "structure": "One H lies between the sites, with 1 Si at 1.63 Å. One Sn lies on a 4-fold site of Si, with 4 Si at 2.56 to 2.70 Å. Those two atoms are 4.33 Å apart.", "energy_eV": {"HSE06": -5405.136}, "of_which_Kumagai_Oba_correction_eV": 0.054, "nearest_atoms": ["H -1.25 -1.25 1.25", "Sn 1.25 1.25 -1.25", "Si -0.31 -0.31 0.31", "Si 0.04 -2.71 2.71", "Si -2.71 0.04 2.71", "Si -2.71 -2.71 -0.04", "Si 2.81 -0.04 -2.81", "Si -0.04 2.81 -2.81", "Si 2.81 2.81 0.04", "Si 1.45 -1.39 1.39", "Si -1.39 1.45 1.39", "Si -1.39 -1.39 -1.45", "Si -1.33 -1.33 4.05", "Si -1.33 -4.05 1.33", "Si -4.05 -1.33 1.33"], "next_state_found": {"method": "HSE06, with r²SCAN's change to the finer mesh in its energy", "higher_by_eV": {"HSE06": 0.22}, "net_spin_μB": 0, "structure": "One Sn lies on a 4-fold site of Si, with 4 Si at 2.53 to 2.54 Å and 1 H at 2.93 Å. One H lies between the sites, with 1 Si at 1.66 Å. Those two atoms are 2.93 Å apart."}}], "search": {"charges_tried": [-3, -2, -1, 0, 1, 2, 3], "r2SCAN_relaxations_in_the_small_cell": 305, "r2SCAN_relaxations_in_the_main_cell": 23, "HSE06_relaxations": 11}, "host_crystal": {"lattice": "relaxed in r²SCAN", "primitive_cell_Å": ["0.0000 2.7221 -2.7221", "-2.7221 -2.7221 0.0000", "0.0000 2.7221 2.7221"], "atoms_Å": ["Si -2.0415 0.6805 -2.0416", "Si -0.6805 2.0416 2.0416"], "static_permittivity_in_r2SCAN_xx_yy_zz": [11.7, 11.7, 11.7], "supercells": {"small": {"atoms": 64, "nearest_image_Å": 10.9}, "main": {"atoms": 216, "nearest_image_Å": 16.3, "matrix": [[-3, -6, -3], [-3, 0, 3], [-3, 0, -3]], "k_point": [0.23, -0.23, -0.25]}, "large": {"atoms": 512, "nearest_image_Å": 21.8}}}, "run_times": ["search of many r²SCAN relaxations, four at a time, in the small cell, 10 runs (64 to 65 atoms): 428 to 920 s each on 16 vCPUs (AMD EPYC).", "r²SCAN relaxation, in the main cell, 24 runs: 70 to 310 s each on 8 vCPUs (AMD EPYC).", "HSE06 band edges, in the primitive cell (2 atoms): 7 s on 32 vCPUs (AMD EPYC).", "r²SCAN band edges, in the primitive cell, 2 runs (2 atoms): 6 to 14 s each on 32 vCPUs (AMD EPYC).", "HSE06 relaxation, in the main cell, 12 runs: 7 to 21 s each on one H100.", "r²SCAN single point, in the main cell on 2×2×2 k-points, 15 runs: 87 to 348 s each on 16 vCPUs (AMD EPYC, Intel Xeon).", "r²SCAN single point, in the main cell, 7 runs: 76 to 165 s each on 8 vCPUs (AMD EPYC).", "r²SCAN relaxation, in the large cell: 113 s on 32 vCPUs (AMD EPYC).", "r²SCAN relaxation, in the large cell, 2 runs: 9 s each on one H100."]}